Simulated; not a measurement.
{"formula": "AgCuIrO4", "space_group": "Imma", "property": "plasma frequency and Fermi velocity", "method": {"name": "r²SCAN+U (U = 3 eV on Cu)", "program": "The DFT code and BoltzTraP2 26.3.1", "known_error": "In our tests on 28 metals, its plasma frequencies missed the measured ones by 13% in the median and were mostly too high, most of all in the magnets Fe and FeSn, at 1.7 and 2.6 times the measured."}, "notes": ["BoltzTraP2 interpolated the bands from 520 irreducible k-points. The sums over the Fermi surface are at 300 K, without spin–orbit coupling. The plasma frequency is Drude's, unscreened. All electrons are taken to have one mean free path λ, which isn't calculated. Correlations that make electrons heavier are left out.", "These figures depend on the U, and this method can leave a real Mott insulator metallic.", "These are the figures of the magnetic order that is given, and can change much with that order.", "The remaining notes are on the crystal's structure and ground state.", "The magnetic orders were compared without spin–orbit coupling, which is strong on Ir, and can change which is lowest.", "r²SCAN+U can choose the wrong magnetic order, or give one to a crystal that really has none."], "caution": "The crystal's structure or ground state is in some doubt; see the notes after the results.", "values": {"plasma_frequency_eV": 1.7, "rms_fermi_velocity_1e5_m_per_s": 2.01, "resistivity_times_mean_free_path_1e-16_ohm_m2": 37.5, "lowest_plasma_frequency_eV": 1.25, "highest_plasma_frequency_eV": 2.08, "resistivity_times_mean_free_path_along_best_axis_1e-16_ohm_m2": 24.5, "resistivity_times_mean_free_path_along_worst_axis_1e-16_ohm_m2": 55.3, "spin_polarisation_of_current_percent": -91}, "structure": {"cell": {"a": 5.659, "b": 6.187, "c": 9.848}, "sites": [["Ag", "4e", 0, 0.25, 0.6707], ["Cu", "4c", 0.25, 0.25, 0.25], ["Ir", "4a", 0, 0, 0], ["O", "8h", 0, 0.0452, 0.1977], ["O", "8i", 0.2187, 0.25, 0.9881]], "relaxed_in": "r²SCAN+U (U = 3 eV on Cu)", "starting_structure": "a calculated one from the Alexandria database"}, "ground_state": {"method": "r²SCAN+U", "program": "dft", "energy_above_hull_meV_per_atom": 48, "magnetic_order": "ferrimagnetic"}, "notes_on_the_results": {"notes": ["The plasma frequency is 2.08 eV along b, 1.67 along c and 1.25 along a, with a root mean square of 1.70.", "The resistivity times λ is 24.5 × 10⁻¹⁶ Ω m² along b, 47.4 along c and 55.3 along a, with a harmonic mean of 37.5.", "The mean plasma frequency is 0.36 eV for the majority spin and 1.66 eV for the minority spin, which add in squares. In these sums the two spins have 0.04 and 0.30 states per eV and atom, with root-mean-square velocities of 1.26 and 2.09 × 10⁵ m/s. With one relaxation time, the current's spin polarisation is 91%, in favour of the minority spin.", "The remaining notes are on the crystal's structure and ground state.", "The crystal comes out as a metal with its U, which suits insulators: a U favours moments, and an order of charges or orbitals that would open a gap can be missed.", "Spin–orbit coupling takes the ground state's density of states at the Fermi level from 0.34 to 0.55 per eV per atom. So large a change may come from a sharp peak, and is then unreliable."]}, "run_times": {"this_property": ["r²SCAN+U single point with band energies, 5 runs (14 atoms, 576 k-points, spin-polarised): from 20 s (bands at 77 k-points) to 40 s (bands at 320 k-points) on 16 vCPUs (AMD EPYC), summing to 2.8 min.", "BoltzTraP2, band interpolation and Boltzmann transport, 3 runs (14 atoms): from 4 s (10 bands, 77 irreducible k-points) to 5 s (10 bands, 520 irreducible k-points) on 4 vCPUs (Intel Xeon), summing to 13 s.", "Together these used 46 vCPU-minutes."]}}